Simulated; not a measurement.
{"formula": "K2HgAuCl6", "space_group": "C2/m", "property": "magnetic ordering temperature, exchange couplings and magnons", "method": {"name": "r²SCAN+rVV10 fit to collinear orders' energies, with a classical Monte Carlo", "program": "The DFT code and UppASD 6.0.2", "known_error": "On insulators in our tests, it came within a quarter of the measured ordering temperature for 8 of 17, and was mostly too high."}, "notes": ["These values belong to the calculated collinear order, which may well not be the real one, and another order would have others.", "The couplings are from the energies of collinear orders, with the relaxed crystal held. 14 runs were made, in cells of up to 40 atoms. The k-meshes have 18 to 40 points.", "The Curie–Weiss temperature is much rougher than an ordering temperature, and can have the wrong sign where couplings compete.", "A coupling's neighbours are the number of such pairs that an atom of its first site has, on average.", "With the same couplings, quantum spins S would have mean-field and Curie–Weiss temperatures (S + 1)/S times as large as these classical ones.", "The values leave out spin–orbit coupling.", "The remaining notes are on the crystal's structure and ground state.", "Without a U, the gap in r²SCAN+rVV10 of a compound with moments on an open d shell can be several times too narrow.", "r²SCAN+rVV10 can choose the wrong magnetic order, or give one to a crystal that really has none."], "caution": "Some of these results are doubtful; see the notes after them.", "values": {"neel_temperature_K": null, "mean_field_temperature_K": null, "curie_weiss_temperature_K": -110, "model_keeps_the_order": null, "magnon_bandwidth_meV": null, "mean_spins_with_what_they_induce_μB": {"Au": 1.0}, "chief_couplings": [{"pair": "Au–Au", "distance_Å": 6.97, "neighbours": 2, "spins": "opposed", "J_meV": -12.9}, {"pair": "Au–Au", "distance_Å": 7.94, "neighbours": 2, "spins": "parallel", "J_meV": -1.3}]}, "structure": {"cell": {"a": 11.238, "b": 6.966, "c": 7.935, "beta": 116.61}, "sites": [["K", "4i", 0.2111, 0, 0.6989], ["Hg", "2a", 0, 0, 0], ["Au", "2d", 0, 0.5, 0.5], ["Cl", "4i", 0.2314, 0, 0.1065], ["Cl", "8j", 0.0567, 0.2536, 0.3314]], "relaxed_in": "r²SCAN+rVV10", "starting_structure": "a calculated one from the Alexandria database"}, "ground_state": {"method": "r²SCAN+rVV10", "program": "dft", "energy_above_hull_meV_per_atom": 42, "magnetic_order": "antiferromagnetic"}, "notes_on_the_results": {"notes": ["They are fitted to E = −Σ J e·e over pairs of unit vectors, so a positive J favours parallel spins. There are 4 couplings, out to 8.2 Å, which take in those of longer bonds. Of the couplings, 2 are too small to tell from none, and taken as none. The fit misses the energies by 1.5 meV per spin, where those energies span 29 meV per spin. So large a misfit could hide weak couplings that matter, so the results are rough.", "All of one atom's couplings add up to: Au +23.1 meV. In such a sum each counts as positive where it favours this order. In the model, parallel spins lie 26 meV per spin above this order, with the structure held.", "Cooled in UppASD, the model ends in a spiral or canted state, 2.6 meV per spin below this order. That gain is 18.3% of the cooled state's energy. In that state the Au–Au pairs at 7.94 Å that are parallel in this order have a mean cosine of −1.00. The gain is under twice what the fit misses its own energies by, so it doesn't show which state is really lower.", "In a classical Monte Carlo (UppASD) the cooled state orders at 28 K, against 110 K in mean field. Since that state isn't the collinear order that was calculated, neither of its temperatures is given as a value. In one direction its order has next to no stiffness, since its layers or chains are hardly coupled or since couplings cancel, and a lone layer or chain of such spins never quite orders. So the Monte Carlo's figure is only an estimate: the temperature at which the order spreads across the finite sample that was simulated, or across one of its layers. Whether and where the real crystal orders would depend on its anisotropy and on quantum fluctuations, which are left out."]}, "run_times": {"this_property": ["r²SCAN+rVV10 single point, 14 runs (spin-polarised): from 11 s to 38 s (both of those: 20 atoms, 36 k-points) on 16 vCPUs (Intel Xeon), summing to 5.2 min.", "UppASD, classical Heisenberg Monte Carlo temperature scan with the model's ground state (2 spins and 4 couplings per cell, supercells of some thousands of spins): 2.4 min on 16 vCPUs (AMD EPYC).", "Together these used 2.0 vCPU-hours."]}}